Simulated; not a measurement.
{"formula": "CuH", "space_group": "P6_3mc", "property": "the elastic constants, and the bulk, shear and Young's moduli, in a hybrid", "method": {"name": "small strains in a hybrid, starting from the crystal as relaxed in PBE0", "program": "dft", "run_in": "PBE0", "as_run": ["The DFT code strained the relaxed crystal in PBE0. Its stresses are corrected for a coarse k-mesh by runs of r²SCAN."], "in_general": "The crystal is strained slightly along each independent direction, in the hybrid that relaxed it and its own magnetic order. Each cell's atoms are relaxed on a coarse k-mesh, and r²SCAN's change of stress on a fine one corrects for that, except in a magnetic or correlated insulator, or where a strain nearly closes r²SCAN's gap. The moduli are Hill's means at 0 K. The DFT code relaxes the crystal and each strained cell's atoms, and gives the stresses. Our own scripts combine them and fit the constants."}, "notes": ["The DFT code strained the relaxed crystal in PBE0. Its stresses are corrected for a coarse k-mesh by runs of r²SCAN."], "values": {"bulk_modulus_in_GPa": 104, "shear_modulus_in_GPa": 38, "Young's_modulus_in_GPa": 103}, "structure": {"cell": {"a": 2.864, "c": 4.563}, "sites": [["Cu", "2b", "1/3", "2/3", 0], ["H", "2b", "1/3", "2/3", 0.3822]], "relaxed_in": "PBE0", "starting_structure": "a measured one from the Crystallography Open Database"}, "notes_on_the_results": {"notes": ["Elastic constants in GPa (atoms relaxed under strains of about 1%, x along a and y in the plane of a and b): C₁₁ = 154, C₁₂ = 80.5, C₁₃ = 77.9, C₃₃ = 156, C₄₄ = 39.9.", "A polycrystal, by Hill's mean: bulk modulus 104 GPa, shear modulus 38.5 GPa, Young's modulus 103 GPa, Poisson's ratio 0.34.", "Held at the hybrid's lattice and not its own, and with its atoms relaxed, r²SCAN gives a bulk modulus of 104 GPa and a shear modulus of 34.8 GPa."]}, "run_times": {"this_calculation": ["r²SCAN relaxation in a fixed cell for the elastic constants, 3 runs (4 atoms, 1,764 k-points, 3 steps): 6 to 8 s each on 4 vCPUs (AMD EPYC), summing to 21 s.", "r²SCAN relaxation in a fixed cell for the elastic constants, 2 runs (4 atoms, 1,764 k-points, 3 steps): 6 to 8 s each on 16 vCPUs.", "PBE0 relaxation in a fixed cell for the elastic constants, 4 runs (4 atoms, 320 k-points): from 11 s to 25 s (both of those: 3 steps) on 16 vCPUs, summing to 68 s.", "r²SCAN single point for the elastic constants, 8 runs (4 atoms): from 3 s (320 k-points) to 7 s (1,764 k-points) on 4 vCPUs (AMD EPYC), summing to 34 s.", "Together these used 26 vCPU-minutes."]}}